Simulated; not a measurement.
{"formula": "BiP3O9", "space_group": "C222_1", "property": "Bader charges", "method": {"name": "r²SCAN, with Bader's analysis of the density", "program": "our DFT code", "known_error": "In our tests on over 100 crystals, our DFT code's and VASP's mean charges of an element differed by 0.01 e in the median, and by about 0.3 e at most, in perchlorates, where our DFT code's match a calculation with all the electrons."}, "notes": ["Sites are numbered by element in the order of the structure's list, and are given only where an element's atoms differ by 0.05 e or more.", "A Bader charge is not an oxidation state: in a salt it's usually smaller, and in an alloy it also counts how the atoms share the space.", "Our own script averages the atoms' charges, and gives any maximum of the density on a bond between two like atoms of a non-metal or metalloid to those atoms.", "The values leave out spin–orbit coupling.", "The remaining notes are on the crystal's structure and ground state.", "With spin–orbit coupling a gap in r²SCAN is usually too narrow, so it needn't be nearer the real one than the gap without."], "values": {"mean_charges_e": {"Bi": 2.27, "P": 3.89, "O": -1.55}, "charges_of_unlike_sites_e": {"O1": -1.62, "O2": -1.53, "O3": -1.61, "O4": -1.51, "O5": -1.52}, "mean_basin_volumes_Å3": {"Bi": 16.8, "P": 2.9, "O": 16.1}}, "structure": {"cell": {"a": 8.614, "b": 11.151, "c": 7.241}, "sites": [["Bi", "4a", 0.1401, 0, 0], ["P", "4a", 0.7451, 0, 0], ["P", "8c", 0.0101, 0.3246, 0.4542], ["O", "4b", 0, 0.378, 0.25], ["O", "8c", 0.0181, 0.1942, 0.041], ["O", "8c", 0.1336, 0.3914, 0.9511], ["O", "8c", 0.1562, 0.3713, 0.5387], ["O", "8c", 0.1616, 0.0238, 0.6711]], "relaxed_in": "r²SCAN", "starting_structure": "a calculated one from the Alexandria database"}, "ground_state": {"method": "r²SCAN", "program": "our DFT code", "energy_above_hull_meV_per_atom": 6, "magnetic_order": "none"}, "notes_on_the_results": {"notes": ["The remaining notes are on the crystal's structure and ground state.", "The crystal lies 6 meV per atom above another structure of this formula, a measured one (COD 2106720) in space group P2_1/c.", "Without spin–orbit coupling, a wide gap in r²SCAN of an oxide of Bi is typically within about 10% of the measured edge of absorption."]}, "run_times": {"this_property": ["Our DFT code, r²SCAN single point with Bader charges (26 atoms, 128 k-points): 26 s on 16 vCPUs (AMD EPYC)."]}}